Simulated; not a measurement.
{"formula": "Nb5B2S2", "space_group": "Cmce", "property": "plasma frequency and Fermi velocity", "method": {"name": "r²SCAN", "program": "The DFT code and BoltzTraP2 26.3.1", "known_error": "In our tests on 28 metals, its plasma frequencies missed the measured ones by 13% in the median and were mostly too high, most of all in the magnets Fe and FeSn, at 1.7 and 2.6 times the measured."}, "notes": ["BoltzTraP2 interpolated the bands from 2584 irreducible k-points. The sums over the Fermi surface are at 300 K, without spin–orbit coupling. The plasma frequency is Drude's, unscreened. All electrons are taken to have one mean free path λ, which isn't calculated. Correlations that make electrons heavier are left out."], "values": {"plasma_frequency_eV": 3.41, "rms_fermi_velocity_1e5_m_per_s": 3.57, "resistivity_times_mean_free_path_1e-16_ohm_m2": 17.0, "lowest_plasma_frequency_eV": 2.51, "highest_plasma_frequency_eV": 4.03, "resistivity_times_mean_free_path_along_best_axis_1e-16_ohm_m2": 12.8, "resistivity_times_mean_free_path_along_worst_axis_1e-16_ohm_m2": 28.3}, "structure": {"cell": {"a": 12.896, "b": 6.25, "c": 6.231}, "sites": [["Nb", "4a", 0, 0, 0], ["Nb", "16g", 0.1235, 0.1719, 0.3272], ["B", "8f", 0, 0.1078, 0.6089], ["S", "8d", 0.2086, 0, 0]], "relaxed_in": "r²SCAN", "starting_structure": "a calculated one from the Alexandria database"}, "ground_state": {"method": "r²SCAN", "program": "dft", "energy_above_hull_meV_per_atom": 98, "magnetic_order": "none"}, "notes_on_the_results": {"notes": ["The plasma frequency is 4.03 eV along c, 3.50 along b and 2.51 along a, with a root mean square of 3.41. On their own k-mesh, these sums have 0.49 states per eV and atom at the Fermi level.", "The resistivity times λ is 12.8 × 10⁻¹⁶ Ω m² along c, 16.0 along b and 28.3 along a, with a harmonic mean of 17.0."]}, "run_times": {"this_property": ["r²SCAN single point with band energies, 10 runs (18 atoms, 200 k-points): from 10 s (bands at 156 k-points) to 1.9 min (bands at 1,292 k-points) on 16 vCPUs, summing to 5.7 min.", "BoltzTraP2, band interpolation and Boltzmann transport, 5 runs (18 atoms, 8 bands): from 3 s (60 irreducible k-points) to 44 s (2,584 irreducible k-points) on 4 vCPUs (AMD EPYC), summing to 61 s.", "Together these used 96 vCPU-minutes."]}}